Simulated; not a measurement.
{"formula": "Ca2MnAl2Si3O12(OH)", "space_group": "P2_1/m", "property": "surface energy and band edges", "of": {"face": "(1 0 0)", "termination": "O, with O at 0.33 Å beneath it as cut"}, "method": {"name": "r²SCAN+U (U = 1.7 eV on Mn) on a slab", "program": "dft"}, "notes": ["The cut isn't flat, but goes round some atoms.", "The cut breaks 13.9 Ca–O (2.24 to 2.67 Å) and 3.5 Mn–O (1.86 Å) bonds per nm², besides 3.5 Ca–O (3.10 Å) contacts, for the two new faces together.", "In the slab, the orbitals that have a U started from the crystal's own filling. The free atoms were slightly shaken. The outer ions' other fillings weren't searched, and one may lie lower.", "The slab is bare and stoichiometric. A learned potential (PET-OMat) chose its cut and starting positions, from which r²SCAN+U relaxed it.", "The remaining notes are on the crystal's structure and ground state.", "In our tests on oxides, the gap in r²SCAN with a U missed measured ones by 0.5 eV on average, and was about as often too wide as too narrow.", "r²SCAN+U can choose the wrong magnetic order, or give one to a crystal that really has none."], "caution": "Some of these results are doubtful; see the notes after them.", "structure": {"cell": {"a": 8.834, "b": 5.698, "c": 10.131, "beta": 115.55}, "sites": [["Ca", "2e", 0.2473, 0.25, 0.3482], ["Ca", "2e", 0.4034, 0.25, 0.0713], ["Mn", "2e", 0.2959, 0.25, 0.7219], ["Al", "2a", 0, 0, 0], ["Al", "2c", 0, 0, 0.5], ["H", "2e", 0.0605, 0.25, 0.83], ["Si", "2e", 0.6602, 0.25, 0.4547], ["Si", "2e", 0.6833, 0.25, 0.7734], ["Si", "2e", 0.8138, 0.25, 0.1806], ["O", "2e", 0.0604, 0.25, 0.6322], ["O", "2e", 0.0891, 0.25, 0.934], ["O", "2e", 0.4882, 0.25, 0.3139], ["O", "2e", 0.5295, 0.25, 0.8178], ["O", "2e", 0.6104, 0.25, 0.5941], ["O", "2e", 0.9312, 0.25, 0.0915], ["O", "2e", 0.9554, 0.25, 0.3554], ["O", "4f", 0.2025, 0.5177, 0.1652], ["O", "4f", 0.2295, 0.5102, 0.5316], ["O", "4f", 0.3079, 0.5218, 0.8575]], "relaxed_in": "r²SCAN+U (U = 1.7 eV on Mn)", "starting_structure": "a calculated one from the Materials Project", "slab": {"atoms": 176, "thickness_A": 15.9, "surface_cell": {"a": 10.13, "b": 11.4, "gamma": 90.0}}}, "values": {"surface_energy_J_per_m2": null, "ionisation_energy_eV": null, "electron_affinity_eV": null}, "ground_state": {"method": "r²SCAN+U", "program": "dft", "energy_above_hull_meV_per_atom": 0, "magnetic_order": "antiferromagnetic"}, "notes_on_the_results": {"notes": ["The slab, or the cell that it's set against, may not have kept the crystal's state of spins and orbitals, since the slab has under a quarter of that cell's gap. So its figures are unreliable, and none is given as a value."], "on_the_method": {"known_error": "None applies, since it gives no value."}}, "run_times": {"this_property": ["The learned potential PET-OMat, first guess at the structure, which DFT may not use (88 atoms): 20 s on 4 vCPUs (Intel Xeon).", "The learned potential PET-OMat, screening and relaxations of candidate slabs, 6 runs: from 14 s (at most 96 atoms) to 24 min (at most 200 atoms, 4 faces) on 16 vCPUs, summing to 56 min.", "r²SCAN+U relaxation in a fixed cell, 13 runs (spin-polarised): from 2.0 min (88 atoms, 16 k-points, 7 steps) to 16 min (264 atoms, 6 k-points, cell with vacuum, 8 steps) on 16 vCPUs, summing to 95 min.", "r²SCAN+U relaxation in a fixed cell (176 atoms, 16 k-points, spin-polarised, cell with vacuum, 5 steps): 12 min on 32 vCPUs (Intel Xeon).", "r²SCAN+U single point, 19 runs (spin-polarised): from 29 s (88 atoms, 18 k-points) to 21 min (264 atoms, 9 k-points, cell with vacuum) on 16 vCPUs, summing to 1.7 h.", "r²SCAN+U single point with band energies, 5 runs (spin-polarised): from 24 s (88 atoms, 8 k-points, bands at 1 k-point) to 33 min (264 atoms, 9 k-points, bands at 14 k-points, cell with vacuum) on 16 vCPUs (AMD EPYC), summing to 81 min.", "HSE06 single point with band energies (88 atoms, 6 k-points, bands at 3 k-points, spin-polarised): 2.3 min on 32 vCPUs (Intel Xeon).", "HSE06 single point, 4 runs (176 atoms, 4 k-points, spin-polarised, cell with vacuum): 2.8 to 7.6 h each on 32 vCPUs, summing to 22 h.", "Together these used 799 vCPU-hours.", "These runs were for 5 cuts of its faces together."]}}